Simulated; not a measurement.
{"formula": "SrAgMgF6", "space_group": "P4_2nm", "property": "effective masses", "method": {"name": "r²SCAN without spin–orbit coupling or phonons, as the bare bands' conductivity masses, averaged over each edge's carriers at 300 K", "program": "The DFT code and BoltzTraP2 26.3.1"}, "notes": ["A carrier's mass is the harmonic mean over directions.", "The distance to the next band is the least at one k-point, among the states within 0.1 eV of the edge.", "The masses are averaged over magnetic domains.", "The moments are held in their order, which a real crystal may have lost at 300 K. Another order, even of nearly the same energy, can halve or double a heavy mass.", "Values are capped at 50 mₑ. A heavier mass is only rough, and the interpolation's noise can make it far too light.", "The remaining notes are on the crystal's structure and ground state.", "r²SCAN can choose the wrong magnetic order, or give one to a crystal that really has none."], "caution": "Some of these results are doubtful; see the notes after them.", "structure": {"cell": {"a": 5.027, "c": 10.463}, "sites": [["Ag", "2a", 0, 0, 0], ["Sr", "2a", 0, 0, 0.3261], ["Mg", "2a", 0, 0, 0.6641], ["F", "4c", 0.1748, 0.1748, 0.8108], ["F", "4c", 0.204, 0.204, 0.5163], ["F", "4c", 0.2255, 0.2255, 0.154]], "relaxed_in": "r²SCAN", "starting_structure": "a calculated one from the Alexandria database"}, "values": {"electron_mass_mₑ": "over 50", "electron_masses_by_direction_mₑ": {"in the ab plane": "over 50", "along c": "over 50"}, "electron_density_of_states_mass_mₑ": 19, "effective_density_of_conduction_states_at_300_K_per_cm3": 2.1e+21, "distance_to_the_next_conduction_band_of_its_spin_eV": 0.0, "hole_mass_mₑ": "over 50", "hole_masses_by_direction_mₑ": {"in the ab plane": "over 50", "along c": "over 50"}, "hole_density_of_states_mass_mₑ": 36, "effective_density_of_valence_states_at_300_K_per_cm3": 5.5e+21, "distance_to_the_next_valence_band_of_its_spin_eV": 0.0}, "ground_state": {"method": "r²SCAN", "program": "dft", "energy_above_hull_meV_per_atom": 119, "magnetic_order": "antiferromagnetic"}, "notes_on_the_results": {"notes": ["Electrons: 67 mₑ in the ab plane and 110 along c, with a harmonic mean of 77. Their density-of-states mass, with all bands and valleys, is 18.9 mₑ. At the edge's own wavevector, the next band of its spin lies 0.03 eV higher. Among the states within 0.1 eV of the edge, that vertical distance falls to zero.", "Holes: 560 mₑ in the ab plane and 1500 along c, with a harmonic mean of 710. Their density-of-states mass, with all bands and valleys, is 36.5 mₑ. At the edge's own wavevector, the next band of its spin lies 0.01 eV lower. Among the states within 0.1 eV of the edge, that vertical distance falls to zero.", "The gap of these bands, 0.77 eV, is well under HSE06's, 2.56, so their edges may be other states than the real ones, or have other shapes.", "The magnetic cell is twice as large as the crystal's primitive cell. That folds the bands, so the next band can be the same one, brought from another wavevector.", "The remaining notes are on the crystal's structure and ground state.", "Without a U, the gap in r²SCAN of a compound with moments on an open d shell can be several times too narrow."], "on_the_method": {"known_error": "We have no test on magnets or on bands as narrow as its electrons' and holes', whose masses depend strongly on the functional, and whose real carriers often hop as small polarons."}}, "run_times": {"this_property": ["r²SCAN single point with band energies, 6 runs (36 atoms, 72 k-points, spin-polarised): from 65 s (bands at 28 k-points) to 6.5 min (bands at 160 k-points) on 16 vCPUs, summing to 19 min.", "BoltzTraP2, band interpolation and Boltzmann transport (36 atoms, 12 bands, 38 irreducible k-points): 4 s on 4 vCPUs (AMD EPYC).", "Together these used 5.1 vCPU-hours."]}}